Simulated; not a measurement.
{"formula": "LaRu2CP", "space_group": "Cmcm", "property": "relaxed structure and formation energy", "method": {"name": "r²SCAN", "program": "dft", "known_error": "On compounds other than oxides and halides in our tests, it missed measured formation enthalpies by 0.06 eV per atom and volumes by 1.6% on average. Its competing phases and elements may have used any of our builds. Put on one zero, their energies agreed within 0.13 meV per atom in nine of ten, but about one magnetic run in fifty ended in another state."}, "notes": ["A learned potential took the relaxation's first steps, and DFT finished it. No distortion of lower symmetry was looked for, except any that an order of spins or orbitals brings, so the crystal may be unstable against one.", "The hull is built from a list of measured and predicted phases of these elements, in the same method. Most of those were relaxed by a learned potential and then loosely by DFT, which in a few left the potential's cell as it was.", "In our tests the cohesive energies of 22 transition metals missed by 0.4 eV per atom on average, and a compound carries its elements' errors in proportion.", "The states at the Fermi level are averaged over about 0.1 eV.", "Our list of phases has no other structure of this formula, so none was compared."], "structure": {"cell": {"a": 3.974, "b": 10.979, "c": 7.164}, "sites": [["La", "4c", 0, 0.4515, 0.25], ["Ru", "8f", 0, 0.1668, 0.0547], ["C", "4a", 0, 0, 0], ["P", "4c", 0, 0.729, 0.25]], "relaxed_in": "r²SCAN", "before_relaxation": {"source": "a calculated one, made by putting other elements into a structure from the Materials Project or the Crystallography Open Database and relaxing it with the learned potential PET-OMat", "space_group": "Cmcm", "cell": {"a": 3.972, "b": 11.037, "c": 7.189}, "sites": [["La", "4c", 0, 0.4514, 0.25], ["Ru", "8f", 0, 0.1668, 0.0547], ["C", "4a", 0, 0, 0], ["P", "4c", 0, 0.7296, 0.25]]}}, "values": {"formation_energy_eV_per_atom": -0.713, "energy_above_hull_meV_per_atom": 16, "cohesive_energy_eV_per_atom": 6.22, "band_gap_eV": 0.0, "states_at_fermi_level_per_eV_per_atom": 0.33, "unenhanced_sommerfeld_coefficient_mJ_per_K2_per_mol_of_atoms": 0.77, "density_g_per_cm3": 8.16, "volume_Å3_per_atom": 15.63, "magnetic_order": "none", "dimensions_of_bonding": 3, "is_polar": false, "nearest_neighbours_Å": {"Ru–C": 1.87, "Ru–P": 2.46, "La–C": 2.73}, "neighbours": {"La": "4 C at 2.73 Å, 3 P (1 at 3.05 and 2 at 3.15 Å), 10 Ru (4 at 3.22, 4 at 3.39 and 2 at 3.43 Å) and 2 La at 3.74 Å", "Ru": "1 C at 1.87 Å, 3 P (1 at 2.46 and 2 at 2.52 Å), 3 Ru (1 at 2.80 and 2 at 2.81 Å) and 5 La (2 at 3.22, 2 at 3.39 and 1 at 3.43 Å) [RuCP₃ tetrahedron, uneven bonds, angles 104 to 112°]", "C": "2 Ru at 1.87 Å (180° apart) and 4 La at 2.73 Å", "P": "6 Ru (2 at 2.46 and 4 at 2.52 Å) and 3 La (1 at 3.05 and 2 at 3.15 Å)"}, "lowest_mixture_of_other_formulas": [{"formula": "LaP", "space_group": "Fm-3m", "share_of_atoms": 0.4, "formation_energy_eV_per_atom": -1.823, "structure_is_from": "the Materials Project"}, {"formula": "Ru", "share_of_atoms": 0.4}, {"formula": "C", "share_of_atoms": 0.2}], "energy_above_that_mixture_meV_per_atom": 16}, "notes_on_the_results": {"notes": ["Through its 4 C and 3 P, La shares faces with 2 La, edges with 2 La and 10 Ru, and corners with 8 La and 6 Ru. Through its 1 C and 3 P, Ru shares edges with 5 La and 3 Ru, and corners with 3 La and 10 Ru (Ru–C/P–Ru 104 to 180°).", "The formation energy is relative to double hcp La, hcp Ru, graphite and black P (measured enthalpies usually start from red P or else from white P, which lies higher).", "The relaxed crystal is itself among the listed phases, one built by analogy with a form of CeRu₂CP.", "No lower state came from starting with parallel spins."]}, "run_times": {"relaxation_and_ground_state": ["The learned potential PET-MAD, first guess at the structure, which DFT may not use (10 atoms): 8 s on 4 vCPUs (AMD EPYC).", "r²SCAN single point, 5 runs (10 atoms): from 10 s (72 k-points, spin-polarised) to 20 s (540 k-points) on 4 vCPUs (AMD EPYC), summing to 75 s.", "r²SCAN relaxation (10 atoms, 240 k-points, 5 steps): 9 s on 16 vCPUs (AMD EPYC).", "r²SCAN single point with band energies (10 atoms, 300 k-points, bands at 244 k-points): 8 s on 16 vCPUs (AMD EPYC).", "Together these used 10 vCPU-minutes."]}}